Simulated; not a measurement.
{"formula": "Ni7GaAs2", "space_group": "I4/mmm", "property": "Bader charges", "method": {"name": "r²SCAN, with Bader's analysis of the density", "program": "our DFT code", "known_error": "In our tests on over 100 crystals, our DFT code's and VASP's mean charges of an element differed by 0.01 e in the median, and by about 0.3 e at most, in perchlorates, where our DFT code's match a calculation with all the electrons."}, "notes": ["Sites are numbered by element in the order of the structure's list, and are given only where an element's atoms differ by 0.05 e or more.", "A Bader charge is not an oxidation state: in a salt it's usually smaller, and in an alloy it also counts how the atoms share the space.", "Our own script averages the atoms' charges, and gives any maximum of the density on a bond between two like atoms of a non-metal or metalloid to those atoms.", "Electrons between the atoms, as in an electride, count as an atom's unless the density has a maximum there."], "structure": {"cell": {"a": 3.63, "c": 18.693}, "sites": [["Ni", "2a", 0, 0, 0], ["Ni", "4d", 0, 0.5, 0.25], ["Ni", "8g", 0, 0.5, 0.0919], ["Ga", "2b", 0, 0, 0.5], ["As", "4e", 0, 0, 0.1696]], "relaxed_in": "r²SCAN", "starting_structure": "a calculated one from the Alexandria database"}, "values": {"mean_charges_e": {"Ni": 0.01, "Ga": 0.44, "As": -0.24}, "charges_of_unlike_sites_e": {"Ni1": -0.12, "Ni2": 0.14, "Ni3": -0.03}, "mean_basin_volumes_Å3": {"Ni": 11.6, "Ga": 11.3, "As": 15.3}}, "ground_state": {"method": "r²SCAN", "program": "our DFT code", "energy_above_hull_meV_per_atom": 23, "magnetic_order": "none"}, "run_times": {"this_property": ["Our DFT code, r²SCAN single point with Bader charges (10 atoms, 800 k-points): 38 s on 4 vCPUs (AMD EPYC)."]}}